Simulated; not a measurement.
{"formula": "CuSn2", "space_group": "Fm-3m", "property": "relaxed structure and formation energy", "method": {"name": "r²SCAN", "program": "dft", "known_error": "On alloys and other crystals with few anions or none in our tests, it missed measured formation enthalpies by 0.05 eV per atom and volumes by 1.5% on average. Its competing phases and elements may have used any of our builds. Put on one zero, their energies agreed within 0.13 meV per atom in nine of ten, but about one magnetic run in fifty ended in another state."}, "notes": ["A learned potential took the relaxation's first steps, and DFT finished it. No distortion of lower symmetry was looked for, except any that an order of spins or orbitals brings, so the crystal may be unstable against one.", "The values with spin–orbit coupling rest on a further run, with no atom moved. All the others leave it out.", "The hull is built from a list of measured and predicted phases of these elements, in the same method. Most of those were relaxed by a learned potential and then loosely by DFT, which in a few left the potential's cell as it was.", "In our tests the cohesive energies of 22 transition metals missed by 0.4 eV per atom on average, and a compound carries its elements' errors in proportion.", "The states at the Fermi level are averaged over about 0.1 eV.", "The formation energy is relative to fcc Cu and grey Sn.", "r²SCAN puts grey tin, the reference for Sn, about 0.1 eV per atom too far below white tin, the metal (against the real difference in Mehl et al., arXiv:2010.07168). So a metal's formation energy can be about 0.1 eV too high for each Sn atom, as our fit to measured intermetallics also finds, with a wide scatter. That changes its energy above the hull only where elemental Sn is a competing phase."], "values": {"formation_energy_eV_per_atom": 0.092, "energy_above_hull_meV_per_atom": 92, "cohesive_energy_eV_per_atom": 3.38, "band_gap_eV": 0.0, "states_at_fermi_level_per_eV_per_atom": 0.36, "unenhanced_sommerfeld_coefficient_mJ_per_K2_per_mol_of_atoms": 0.85, "density_g_per_cm3": 7.53, "volume_Å3_per_atom": 22.11, "magnetic_order": "none", "formation_energy_with_spin_orbit_eV_per_atom": 0.096, "band_gap_with_spin_orbit_eV": 0.0, "states_at_fermi_level_with_spin_orbit_per_eV_per_atom": 0.36, "dimensions_of_bonding": 3, "is_polar": false, "nearest_neighbours_Å": {"Cu–Sn": 2.78}, "neighbours": {"Cu": "8 Sn at 2.78 Å [cube]", "Sn": "4 Cu at 2.78 Å and 6 Sn at 3.21 Å"}, "lowest_mixture_of_other_formulas": [{"formula": "Sn", "share_of_atoms": 0.667}, {"formula": "Cu", "share_of_atoms": 0.333}], "energy_above_that_mixture_meV_per_atom": 92}, "structure": {"cell": {"a": 6.426}, "sites": [["Cu", "4a", 0, 0, 0], ["Sn", "8c", 0.25, 0.25, 0.25]], "relaxed_in": "r²SCAN", "before_relaxation": {"source": "a calculated one from the Alexandria database", "space_group": "R-3m", "cell": {"a": 4.673, "c": 10.852}, "sites": [["Cu", "3a", 0, 0, 0], ["Sn", "6c", 0, 0, 0.2538]]}}, "notes_on_the_results": {"notes": ["The crystal's relaxation began in space group R-3m with 3 atoms in the primitive cell, and ended within 0.03 Å of the higher symmetry of space group Fm-3m.", "Another structure of this formula, one from Alexandria in space group R-3m, lies 1 meV per atom above the crystal, which counts as a tie, and has nearly the same volume.", "No lower state came from starting with parallel spins."]}, "run_times": {"relaxation_and_ground_state": ["The learned potential PET-MAD, first guess at the structure, which DFT may not use (3 atoms): 9 s on 4 vCPUs (AMD EPYC).", "r²SCAN single point, 4 runs (3 atoms): from 4 s to 7 s (both of those: 8×8×8 k-mesh, spin-polarised, light settings) on 4 vCPUs (Intel Xeon), summing to 23 s.", "r²SCAN relaxation, 2 runs (3 atoms): 22 s (15×15×15 k-mesh, 5 steps) and 24 s (676 k-points, 8 steps) on 4 vCPUs (Intel Xeon).", "r²SCAN single point with band energies (3 atoms, 9×9×9 k-mesh, bands at 360 k-points): 11 s on 4 vCPUs (Intel Xeon 6975P-C).", "r²SCAN single point with density of states (3 atoms, 13×13×13 k-mesh): 17 s on 4 vCPUs (Intel Xeon Platinum 8488C).", "r²SCAN+SOC single point with density of states (3 atoms, 13×13×13 k-mesh): 46 s on 4 vCPUs (Intel Xeon Platinum 8488C).", "Together these used 10 vCPU-minutes."]}}